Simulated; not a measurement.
{"fragment": "COOH", "formula": "CHO2", "face": "NiAl(100)", "about": "Part of a network of reactions for the thermal atomic layer deposition of NiAl on itself. The slab was cut from the crystal at rev-vdW-DF2's lattice (a = 2.881 Å), and is 8.6 Å thick, with its lowest 57% of atoms held and Al outermost. In rev-vdW-DF2 its surface energy is 26% above that of the lowest face that was tried, (110), at chemical potentials midway between those of the film's equilibria with its two neighbouring solids. In rev-vdW-DF2's tests of this slab with Cl, CO and an adatom, a finer k-mesh than the energies' moved an energy of adsorption by up to 0.02 eV (1.4%), a wider cell (where the site was the same) by 0.007 eV (0.4%), and more held layers by 0.03 eV (1.9%), where the percentages are of those energies' mean size.", "method": "Plane-wave PAW DFT. rev-vdW-DF2 made the structures and vibrations, from starts that learned potentials proposed, and r²SCAN+rVV10, optB88-vdW and RPBE are single points on those structures. optB88-vdW is close kin to rev-vdW-DF2, so their agreement shows little, and RPBE has no dispersion, so it binds large fragments too weakly. A star marks what is adsorbed. Each fragment is alone in its cell on a clean face, where a film that grows is crowded and rough. Energies are electronic, with no zero-point energy unless they say so. The slab is Al48Ni36, with its lowest 48 atoms held, in a cell of 1.00 nm² by 25 Å, with a dipole correction. Its k-mesh is 2×2 shifted for structures and 3×3 shifted for energies, which are extrapolated from a Gaussian smearing of 0.2 eV. Each energy had a search for lower electronic states. rev-vdW-DF2's also tested for a magnet, and the other methods have spin only where it found one. Free molecules and solids were relaxed in rev-vdW-DF2 too, in cells and meshes of their own, and each method has one cutoff for them and the slab. Atoms count as bonded within 1.22 times the sum of their covalent radii plus 0.1 Å, and hollows of different stacking aren't told apart. Wavenumbers are with the slab held still, so by the reduced mass the stretch of a bond to one of its atoms is too low, by up to about half where that atom is much the lighter.", "search": "The learned potential PET-MAD relaxed 112 starts, which were made by docking it at random sites. It then tried 64 changes to the lowest. Another learned potential relaxed 144 more starts. DFT relaxed 3 of the proposed structures.", "known_errors": ["Against 9 binding energies of H, O and small molecules on Ru, Rh and Ir, derived from measurements, the mean absolute error was 0.33 eV (29% of the mean size) in rev-vdW-DF2, 0.49 (43%) in r²SCAN+rVV10, 0.33 (29%) in optB88-vdW and 0.29 (25%) in RPBE. In rev-vdW-DF2, all of them were too strong. RPBE's error is mostly that of NH₃ and two alkanes, which it binds too weakly or not at all. In rev-vdW-DF2, 7 differences between them of over 0.2 eV (0.61 on average) were 25% off, and 100% had the right sign. So rev-vdW-DF2 missed our pass mark (0.2 eV and 25%, with differences under 50% off and 85% right in sign). Trends between faces are barely tested. No measured case had a halogen, a precursor or a large ligand, or was on Mo or a compound.", "A random 75 early fragments were searched again, about three times as hard and from another seed. In rev-vdW-DF2 that found a state over 0.1 eV lower (3% of a mean formation energy) in 6 of them, by at most 0.8 eV. The larger ones among them had had about 50 to 65 starts on PET-MAD, where later ones have 112."], "first_starts_that_became_something_else_on_PET-MAD": {"CO* + OH*": 16}, "formation_energy_eV": {"reaction": "2 H2O(g) + CH4(g) → COOH* + 3.5 H2(g)", "rev-vdW-DF2": 0.36, "r²SCAN+rVV10": 0.47, "optB88-vdW": 0.21, "RPBE": 1.08, "range": "0.87 eV, 164% of their mean size (0.26 eV without RPBE)", "signs": "agree"}, "in_rev-vdW-DF2": {"bonded": "O to 1 Al; C to 1 Al", "bonds_to_the_slab_Å": {"O1–Al(s)": [1.9], "C2–Al(s)": [2.04]}, "own_bonds_Å": {"O1–C2": 1.29, "C2–O3": 1.33, "O3–H4": 0.99}, "bader_charge_e": -1.02, "bader_charges_e": {"O1": -1.33, "C2": 0.83, "O3": -1.09, "H4": 0.56}, "work_function_eV": {"clean": 4.22, "with_it": 3.79}, "largest_move_of_a_slab_atom_Å": 0.12, "poses_and_their_eV_above_it_on_the_structures_mesh": [["O to 1 Al; C to 1 Al", 0.0], ["O to 2 Al; C to 2 Al", 0.2]], "structure_Å": "O1 0.00 0.00 1.83; C2 1.07 -0.71 1.86; O3 1.52 -1.02 3.07; H4 0.92 -0.62 3.74; Al(s) -0.55 0.37 0.05; Al(s) 1.87 -1.25 0.05"}, "run_times": ["a search for a fragment's poses with the learned potential PET-MAD (88 atoms): 521 s on 16 vCPUs (AMD EPYC).", "relaxations with a learned potential, and not DFT (88 atoms): 24 s on one shared H100.", "rev-vdW-DF2 relaxation of a slab, 4 runs (84 to 88 atoms): 53 to 107 s each on 16 vCPUs (Intel Xeon).", "rev-vdW-DF2 single point on a slab, with a search for lower electronic states, 3 runs (84 to 88 atoms): 25 to 516 s each on 16 vCPUs (AMD EPYC, Intel Xeon).", "r²SCAN+rVV10 single point on a slab, with a search for lower electronic states, 2 runs (84 to 88 atoms): 214 to 242 s each on 16 vCPUs (Intel Xeon).", "optB88-vdW single point on a slab, with a search for lower electronic states, 2 runs (84 to 88 atoms): 37 to 44 s each on 16 vCPUs (AMD EPYC).", "RPBE single point on a slab, with a search for lower electronic states, 2 runs (84 to 88 atoms): 26 to 58 s each on 16 vCPUs (AMD EPYC, Intel Xeon).", "rev-vdW-DF2 force constants of an adsorbate by finite differences in the DFT code (88 atoms): 550 s on 16 vCPUs (Intel Xeon)."]}